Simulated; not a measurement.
{"formula": "Mg6Ni5Rh", "space_group": "Cmmm", "property": "magnetic ground state among collinear orders", "method": {"name": "r²SCAN", "program": "dft", "known_error": "On metals of V to Ni other than oxides and halides in our tests, it told rightly whether a magnet has a net moment or is an antiferromagnet in 82 of 96, made strong magnets' net moments 14% too large on average, and gave moments to 13 of 22 that have no magnetic order. Its competing phases and elements may have used any of our builds. Put on one zero, their energies agreed within 0.13 meV per atom in nine of ten, but about one magnetic run in fifty ended in another state."}, "notes": ["The moments are spins alone, and a site's is that within a sphere whose radius is about 0.4 of its atom's shortest bond.", "A label such as Ni1 counts that element's sites, in the structure's order.", "The polarisation is averaged over about 0.1 eV.", "Moments that are too large can reverse the polarisation's sign, as they do in iron.", "In our tests r²SCAN made most magnetic metals' net moments too large, a few by over half. A weak moment can be several times too large, and even a large one may not be real."], "caution": "Some of these results are doubtful; see the notes after them.", "structure": {"cell": {"a": 4.278, "b": 12.834, "c": 6.051}, "sites": [["Mg", "4k", 0, 0, 0.2483], ["Mg", "8n", 0, 0.3327, 0.2496], ["Ni", "2b", 0.5, 0, 0], ["Ni", "4i", 0, 0.1673, 0], ["Ni", "4j", 0, 0.1676, 0.5], ["Rh", "2c", 0.5, 0, 0.5]], "relaxed_in": "r²SCAN", "starting_structure": "a calculated one from the Alexandria database"}, "values": {"magnetic_order": "ferromagnetic", "kind_of_order_is_decided_in_this_method": false, "net_moment_μB_per_formula_unit": 0.32, "magnetisation_T": 0.023, "site_moments_μB": {"Ni1": 0.12, "Ni2": 0.17}, "spin_polarisation_at_fermi_level_percent": 24, "list_of_orders": [{"order": "parallel spins", "energy_meV_per_magnetic_atom": 0}, {"order": "no moments", "energy_meV_per_magnetic_atom": 3.6}]}, "ground_state": {"method": "r²SCAN", "program": "dft", "energy_above_hull_meV_per_atom": 53}, "notes_on_the_results": {"notes": ["By their coarse meshes of k-points, the list's energies can be several meV off.", "The magnetic order is undecided, since the lowest states are too close to rank with confidence. One of them has no moments, and the values are for another. DFT often gives a metal weak moments that the real one lacks, so this one's may not be real.", "No state is clearly lower than this one, of those found from 14 collinear starts. The list's distances and energies, per magnetic atom, are from rougher runs with fewer k-points, on the structure relaxed from parallel spins. With the two compared states relaxed and with the full k-points, the best other state lies 0.7 meV per magnetic atom higher. One rougher run, whose opposed spins are slight within the atomic spheres, ended 2.0 meV per magnetic atom above parallel spins, and isn't counted among the other states. The atoms that count as magnetic here are 3/5 of the Ni."]}}